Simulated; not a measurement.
{"formula": "BaZn2V2O8", "space_group": "R-3", "property": "band gap under pressure", "method": {"name": "r²SCAN, from cells of slightly less and more volume with the shape and atoms relaxed, at 0 K", "program": "dft", "known_error": "In our tests of r²SCAN on nine mostly stiff crystals without moments, the gap's dE/d ln V was on average 1.0 eV from the measured one and its dE/dP 7 meV per GPa, though a soft crystal's error per GPa can be many times that."}, "notes": ["The remaining notes are on the crystal's structure and ground state.", "In our tests on thirteen oxides of pentavalent V, the gap in r²SCAN was from 13% narrower than the measured one to 30% wider, and more often wider."], "caution": "Some of these results are doubtful; see the notes after them.", "structure": {"cell": {"a": 5.072, "c": 22.479}, "sites": [["Ba", "3a", 0, 0, 0], ["Zn", "6c", 0, 0, 0.1724], ["V", "6c", 0, 0, 0.4236], ["O", "6c", 0, 0, 0.3498], ["O", "18f", 0.0006, 0.3482, 0.7799]], "relaxed_in": "r²SCAN", "starting_structure": "a calculated one from the Open Quantum Materials Database"}, "values": {"gap_slope_with_pressure_meV_per_GPa": 8.1, "gap_slope_with_log_volume_eV": -0.53, "least_direct_gap_slope_with_log_volume_eV": -0.45, "hydrostatic_bulk_modulus_GPa": 66.1}, "ground_state": {"method": "r²SCAN", "program": "dft", "energy_above_hull_meV_per_atom": 0, "band_gap_eV": 3.41, "magnetic_order": "none"}, "notes_on_the_results": {"notes": ["With 2% less and more volume (steps of 0.02 in ln V), and the shape and atoms relaxed, the pressure changes by +1.43 and −1.21 GPa, which is a bulk modulus of 66.1 GPa. Each 1% of volume changes a by 0.10% and c by 0.79%.", "The r²SCAN gap changes by +11 meV when squeezed and by −11 meV when stretched, so dE/d ln V is −0.53 eV and dE/dP is 8.1 meV per GPa.", "The least direct gap changes by +9 meV when squeezed and by −9 meV when stretched, so its dE/d ln V is −0.45 eV and its dE/dP is 6.8 meV per GPa.", "A slope of under 1 eV in the volume is within the method's error, so even its sign is unsure."]}, "run_times": {"this_property": ["r²SCAN relaxation in a fixed cell, 5 runs (13 atoms, 256 k-points): from 5 s to 16 s (both of those: 2 steps) on 16 vCPUs, summing to 54 s.", "r²SCAN single point with band energies, 3 runs (13 atoms, 64 k-points, bands at 37 k-points): 14 to 21 s each on 4 vCPUs (Intel Xeon), summing to 49 s.", "Together these used 18 vCPU-minutes."]}}